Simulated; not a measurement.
{"formula": "AsTeS2", "space_group": "P1", "property": "phonon spectrum", "method": {"name": "harmonic phonons by finite displacements in r²SCAN+rVV10", "program": "Our DFT code for the forces and phonopy 4.13 for the interpolation, with our own scripts for the force constants and sums", "known_error": "In our tests of r²SCAN, 11 of 136 crystals with a measured structure had an imaginary mode, and in 7 crystals whose lowest mode was at 20i to 73i cm⁻¹, VASP's lay within 9 cm⁻¹ of it."}, "notes": ["The LO–TO splitting is from Born charges and ε∞ found by perturbation theory in our DFT code with r²SCAN.", "The optical frequencies at Γ are without the shift of the longitudinal modes.", "The zone's boundary is listed only where a wave doubles the cell.", "A negative frequency is an imaginary one.", "Wavevectors q are in the reciprocal axes of the conventional cell.", "The values leave out spin–orbit coupling.", "The remaining notes are on the crystal's structure and ground state.", "Without spin–orbit coupling, a narrow gap in r²SCAN+rVV10 of a compound of Sb, Te, Hg or Tl can be too wide as well as too narrow."], "caution": "Some of these results are doubtful; see the notes after them.", "structure": {"cell": {"a": 4.69, "b": 5.939, "c": 8.719, "alpha": 89.66, "beta": 103.19, "gamma": 80.17}, "sites": [["As", "1a", 0, 0, 0], ["As", "1a", 0.5466, 0.5729, 0.9032], ["Te", "1a", 0.1505, 0.0388, 0.4336], ["Te", "1a", 0.3268, 0.5675, 0.4662], ["S", "1a", 0.1591, 0.5255, 0.7042], ["S", "1a", 0.2487, 0.6364, 0.0786], ["S", "1a", 0.58, 0.9339, 0.8266], ["S", "1a", 0.7599, 0.0536, 0.1997]], "relaxed_in": "r²SCAN+rVV10", "starting_structure": "a calculated one from the Alexandria database"}, "values": {"has_imaginary_modes": null, "highest_frequency_cm-1": 378, "optical_frequencies_at_gamma_cm-1": [43, 50, 58, 65, 86, 93, 118, 125, 142, 152, 167, 171, 179, 284, 312, 315, 338, 342, 349, 362, 372], "highest_longitudinal_frequency_at_gamma_cm-1": 376, "frequencies_at_zone_boundary_cm-1": {"q = (0, 1/2, 1/2)": [-6, 34, 39, 45, 55, 66, 76, 91, 102, 119, 127, 141, 161, 167, 171, 174, 285, 319, 326, 341, 343, 348, 358, 378], "q = (0, 1/2, 0)": [11, 20, 39, 44, 60, 70, 74, 88, 95, 116, 126, 141, 163, 170, 171, 178, 285, 312, 316, 343, 344, 351, 360, 378], "q = (0, 0, 1/2)": [15, 19, 25, 39, 50, 53, 71, 91, 95, 117, 126, 143, 152, 165, 169, 176, 284, 319, 332, 339, 343, 347, 360, 373], "q = (1/2, 0, 0)": [16, 32, 43, 54, 56, 62, 77, 78, 80, 113, 116, 144, 146, 154, 177, 183, 308, 320, 326, 331, 342, 344, 362, 372], "q = (1/2, 0, 1/2)": [21, 28, 42, 51, 59, 63, 77, 79, 86, 112, 118, 145, 147, 152, 176, 182, 307, 321, 328, 332, 341, 344, 363, 367], "q = (1/2, 1/2, 1/2)": [23, 37, 51, 56, 60, 67, 78, 82, 87, 111, 120, 146, 147, 170, 176, 182, 308, 314, 331, 331, 341, 343, 364, 368], "q = (1/2, 1/2, 0)": [26, 34, 40, 55, 64, 74, 78, 79, 82, 111, 122, 144, 149, 170, 177, 182, 307, 316, 324, 335, 339, 345, 360, 373]}, "dispersion_cm-1": {"(ζ, 0, 0)": {"ζ = 0": [0, 0, 0, 43, 51, 58, 65, 86, 93, 118, 129, 142, 152, 167, 171, 179, 303, 312, 318, 339, 343, 349, 363, 373], "ζ = 1/8*": [7, 13, 18, 44, 50, 59, 67, 85, 91, 118, 124, 144, 152, 162, 174, 180, 304, 313, 319, 338, 343, 348, 363, 373], "ζ = 1/4": [12, 25, 31, 47, 51, 63, 73, 81, 87, 114, 120, 146, 151, 155, 176, 181, 307, 315, 319, 337, 343, 346, 362, 373], "ζ = 3/8*": [15, 31, 40, 50, 54, 65, 77, 78, 82, 110, 120, 146, 147, 154, 176, 182, 308, 319, 322, 334, 343, 344, 362, 372], "ζ = 1/2": [16, 32, 43, 54, 56, 62, 77, 78, 80, 113, 116, 144, 146, 154, 177, 183, 308, 320, 326, 331, 342, 344, 362, 372]}, "(0, ζ, 0)": {"ζ = 0": [0, 0, 0, 43, 51, 58, 67, 86, 94, 119, 125, 142, 152, 167, 172, 179, 285, 312, 315, 341, 343, 349, 362, 374], "ζ = 1/8*": [-4, 6, 20, 44, 53, 58, 67, 86, 94, 118, 126, 142, 155, 166, 171, 179, 285, 312, 315, 341, 343, 349, 362, 375], "ζ = 1/6*": [-5, 8, 26, 44, 54, 59, 68, 87, 94, 118, 126, 141, 157, 166, 171, 178, 285, 312, 315, 341, 343, 350, 362, 375], "ζ = 1/4*": [-2, 12, 34, 45, 56, 62, 69, 87, 94, 117, 126, 141, 161, 165, 171, 178, 285, 312, 316, 342, 344, 350, 361, 376], "ζ = 3/8*": [8, 17, 39, 44, 58, 69, 72, 88, 95, 116, 126, 141, 164, 168, 171, 178, 285, 312, 316, 343, 344, 351, 360, 378], "ζ = 1/2": [11, 20, 39, 44, 60, 70, 74, 88, 95, 116, 126, 141, 163, 170, 171, 178, 285, 312, 316, 343, 344, 351, 360, 378]}, "(0, 0, ζ)": {"ζ = 0": [0, 0, 0, 43, 50, 58, 65, 86, 93, 118, 125, 142, 152, 168, 171, 179, 285, 312, 333, 338, 343, 349, 362, 374], "ζ = 1/24*": [-1, 2, 5, 43, 50, 58, 65, 86, 93, 118, 125, 142, 152, 168, 171, 179, 285, 312, 333, 338, 343, 349, 362, 374], "ζ = 1/8*": [4, 6, 14, 43, 48, 59, 66, 86, 93, 118, 125, 142, 152, 167, 171, 178, 284, 313, 333, 339, 343, 349, 362, 374], "ζ = 1/4*": [9, 13, 23, 41, 45, 58, 68, 88, 95, 118, 126, 143, 152, 166, 170, 177, 284, 315, 333, 339, 343, 348, 361, 374], "ζ = 3/8*": [13, 18, 26, 40, 47, 55, 70, 90, 95, 118, 126, 143, 152, 165, 169, 176, 284, 317, 332, 339, 343, 348, 361, 373], "ζ = 1/2": [15, 19, 25, 39, 50, 53, 71, 91, 95, 117, 126, 143, 152, 165, 169, 176, 284, 319, 332, 339, 343, 347, 360, 373]}}, "density_of_states": {"bin_width_cm-1": 20, "percent_of_modes": [3, 8, 10, 9, 7, 5, 3, 9, 9, 2, 0, 0, 0, 0, 2, 7, 7, 11, 7], "percent_imaginary": 0.1}, "mean_frequency_cm-1": null, "zero_point_energy_meV_per_atom": null, "vibrational_entropy_J_per_K_mol_atoms": null, "isochoric_heat_capacity_J_per_K_mol_atoms": null}, "ground_state": {"method": "r²SCAN+rVV10", "program": "our DFT code", "energy_above_hull_meV_per_atom": 63, "magnetic_order": "none"}, "notes_on_the_results": {"notes": ["The force constants are from frozen waves at 12 distinct wavevectors, on a superlattice that is at least 11 Å across. One more wave was calculated, where the interpolation was imaginary. One further wave was calculated apart, and the interpolation doesn't use it.", "It isn't settled whether any mode is imaginary. The lowest calculated mode is 6i cm⁻¹ at q = (0, 1/2, 1/2). That mode's stiffness is within the calculation's noise of zero. It has 37% of its kinetic energy on As, 33% on S and 29% on Te. S moves furthest.", "The sums over the modes don't count as values, since they need every mode to be real, which is in doubt. With every imaginary mode taken as a real one of the same size, the sums over the zone give a mean frequency of 177 cm⁻¹, a zero-point energy of 32.9 meV per atom, and at 298 K an entropy of 37.9 and a heat capacity of 22.9 J/(K·mol of atoms). The lowest gap in the spectrum runs from 129 to 141 cm⁻¹.", "The dispersion's lines are in the reciprocal axes of the conventional cell, and run from Γ up to the wave that doubles the primitive cell. A point with * is interpolated, which is least sure for the lowest branches, and can make a real mode imaginary. At ζ = 0 the longitudinal modes have their shift for that direction. Here the interpolation may well make the lowest modes too soft.", "The remaining notes are on the crystal's structure and ground state.", "The crystal's relaxation moved far from the starting structure.", "Started from a learned potential's guess instead, DFT relaxes the crystal into another form, with space group P1 and 29.14 Å³ per atom, which is 13 meV per atom lower, and which the energy above the hull doesn't count."]}, "run_times": {"this_property": ["Our DFT code, r²SCAN+rVV10 single point, 275 runs: from 10 s (8 atoms, 128 k-points) to 38 s (24 atoms, 42 k-points) on 16 vCPUs (AMD EPYC), summing to 1.7 h.", "Our DFT code, r²SCAN+rVV10 single point, 121 runs: from 17 s (8 atoms, 168 k-points) to 3.1 min (64 atoms, 21 k-points) on 16 vCPUs (Intel Xeon), summing to 1.9 h.", "Our DFT code, r²SCAN DFPT permittivity and Born charges with their ground state (8 atoms, 108 k-points, 208-point k-mesh for the density and further k-points of its own for the field's response): 6.5 min on 4 vCPUs (Intel Xeon 6975P-C).", "phonopy, phonon spectrum and thermal properties from given force constants (8 atoms): 3 s on 4 vCPUs (Intel Xeon).", "phonopy, phonon density of states from given force constants (8 atoms): 2 s on 4 vCPUs (AMD EPYC).", "phonopy, phonon dispersion from given force constants (8 atoms): 1 s on 4 vCPUs (AMD EPYC).", "Together these used 58 vCPU-hours."]}}